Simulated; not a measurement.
{"formula": "RbInCrCl6", "space_group": "C2", "property": "magnetic ground state among collinear orders", "method": {"name": "r²SCAN+U+rVV10 (U = 1 eV on Cr)", "program": "dft", "known_error": "On oxides and halides with a U in our tests, it told rightly whether a magnet has a net moment or is an antiferromagnet in 158 of 184, missed measured ordered moments by 0.3 μB on average, and gave an order to 10 of 11 that really have none. Its competing phases and elements may have used any of our builds. Put on one zero, their energies agreed within 0.13 meV per atom in nine of ten, but about one magnetic run in fifty ended in another state."}, "notes": ["The moments are spins alone, and a site's is that within a sphere whose radius is about 0.4 of its atom's shortest bond.", "In our tests on five chlorides and bromides, the gap in r²SCAN with a U was up to 1.5 eV too narrow."], "caution": "Some of these results are doubtful; see the notes after them.", "values": {"magnetic_order": "antiferromagnetic", "kind_of_order_is_decided_in_this_method": true, "net_moment_μB_per_formula_unit": 0.0, "site_moments_μB": {"Cr": [3.45, -3.45]}, "list_of_orders": [{"order": "the ground state's order (spins opposed in all of the Cr–Cr pairs at 6.44 Å and all at 7.20 Å)", "energy_meV_per_magnetic_atom": -1.0}, {"order": "spins opposed in all of the Cr–Cr pairs at 6.44 Å and none at 7.20 Å", "energy_meV_per_magnetic_atom": -1.0}, {"order": "spins opposed in half of the Cr–Cr pairs at 6.44 Å and none at 7.20 Å", "energy_meV_per_magnetic_atom": -0.7}, {"order": "spins opposed in half of the Cr–Cr pairs at 6.44 Å and all at 7.20 Å", "energy_meV_per_magnetic_atom": -0.7}, {"order": "parallel spins", "energy_meV_per_magnetic_atom": 0}]}, "structure": {"cell": {"a": 6.727, "b": 10.978, "c": 7.2, "beta": 93.04}, "sites": [["Rb", "2a", 0, 0, 0], ["In", "2b", 0, 0.3404, 0.5], ["Cr", "2b", 0, 0.6806, 0.5], ["Cl", "4c", 0.1287, 0.5203, 0.6991], ["Cl", "4c", 0.1767, 0.2003, 0.7201], ["Cl", "4c", 0.1836, 0.832, 0.6835]], "relaxed_in": "r²SCAN+U+rVV10 (U = 1 eV on Cr)", "starting_structure": "a calculated one from the Alexandria database"}, "ground_state": {"method": "r²SCAN+U+rVV10", "program": "dft", "energy_above_hull_meV_per_atom": 21}, "notes_on_the_results": {"notes": ["By their coarse meshes of k-points, the list's energies can be several meV off.", "Spins are opposed in all of the Cr–Cr pairs at 6.44 Å and in none at 6.73 Å. With its spins parallel, the net moment is 4.00 μB per formula unit, which counts the spin outside the spheres too.", "This is the lowest state found from six collinear starts. The list's distances and energies, per Cr, are from rougher runs with fewer k-points, on the structure relaxed from parallel spins. With the full k-points, and relaxed only where that promised a gain, this state lies 1.0 meV per Cr below parallel spins. Relaxing this order promised next to no gain, so its structure is the one to which the parallel start relaxed. The list leaves out further states, from 0.0 up.", "The electrons with a U may settle in several states, and this is the lowest that a search found in this cell."]}}